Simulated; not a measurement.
{"pair": "Cd–Hf", "atomic_numbers": [48, 72], "series": ["Short-range repulsion between Cd and another atom", "Short-range repulsion between Hf and another atom"], "about": "The energy of two neutral atoms as they're pushed together, over that of the separate atoms in the same method. It sets how an ion scatters and slows in plasma etching, sputtering and implantation. Each value is that of the lowest electronic state found with the nuclei at rest. A real collision can be too fast to stay in that state, and can eject electrons, and in a solid the neighbours change the last few eV.", "method": "All-electron calculations in PySCF, spin-unrestricted, with scalar relativity (spin-free X2C), Gaussian nuclei, density fitting and no spin–orbit coupling. The basis is Dyall's uncontracted all-electron triple-zeta one, to which we added even-tempered diffuse functions, and d and f functions in its gaps. It has no counterpoise correction. Of the functionals, r²SCAN is the main one, and only ωB97M-V has a term for dispersion.", "search": "At each distance r²SCAN searched the spins and the numbers of filled σ, π, δ and φ orbitals, in the like double-zeta basis, with real orbitals and the symmetry C2v. It moved one electron at a time, tried the neighbouring distances' configurations and orbitals, and tried opposite spins on the two atoms. The other methods ranked up to twelve of its configurations within 2 eV of its lowest, in that basis. Its own lowest few and each of theirs were then run in the triple-zeta basis, where each method gives its lowest. They all start from r²SCAN's orbitals, so they can miss a state that it puts higher or lacks, as where Hartree–Fock would part the two spins further, or slide into another of the same symmetry. No solution's stability was tested, so one may be a saddle point, and too high. For each free atom, up to eight within 2 eV were run in every method. A d-block atom was also run from every high-spin filling of its s and d orbitals, and of their hybrids. Under about 100 eV, Hartree–Fock then made a like search of its own for the pair, and gives the lower of its two results. MP2 and CCSD(T) weren't run on that search's states.", "correlated_methods": "CCSD(T) is unrestricted MP2 in the triple-zeta basis, plus the difference between CCSD(T) and MP2 in the double-zeta one, without its highest empty orbitals. For the pair it's the lowest over the configurations that are lowest in r²SCAN, ωB97M-V or MP2. A run with an amplitude over 0.6 has broken down, and isn't counted, for the pair or for an atom. CCSD(T) also needs the same Hartree–Fock determinant in both bases. So under 100 eV it isn't given where a jump in the difference between their MP2 correlation energies suggests otherwise, as at about 0.2% of points. MP2 and CCSD(T) correlate the outer 36 of the 120 electrons, and are given only at distances where a gap still lies between those and the rest. In MP2 tests of four heavy pairs that freeze shallow shells, that raised the repulsion by up to 4% at 20 to 110 eV, and by up to 16% at a few eV.", "formulas": "ZBL, Kr–C and Molière aren't calculations of this pair. They're the general screened Coulomb formulas that simulators of sputtering and implantation use, with the last two on Firsov's screening length, as in SDTrimSP's manual (Mutzke et al., report IPP 2019-02).", "numerical_checks": "A sample of 89 pairs was searched again, about twice as widely. Atoms with open d shells are the hardest to search, and there is one such atom in 39 of those pairs, and two in 14. Of the sample's 1845 distances, the second search was over 0.05 eV lower at 5 (at worst by 0.08 eV, for Mg–La at 2.2 Å, or 4% of its energy of 2.11 eV), and the first at 4 (at worst by 0.12 eV, for Br–Zr at 2 Å, or 7.1% of its energy of -1.67 eV). At 24 test geometries of 12 pairs, a much finer grid, exact integrals on the same density, and dropping fewer nearly dependent functions each moved r²SCAN's repulsion by at most 0.004 eV, and at most 0.7%.", "lab_check": "This sort of pair hasn't been checked against measurements, which we have only for pairs of noble gases. Pairs of noble gases missed our check against 26 curves of 14 pairs, which were fitted to the scattering of fast beams between 1954 and 1974, and mostly come from one review (Leonas, Sov. Phys. Usp. 15, 266 (1973)). At the middles of those curves, from 0.4 to 78 eV, r²SCAN's closest approach is off by a mean 5.4% (the mark was 5%, the signed mean is +3.7% and the worst 13%), CCSD(T)'s by 5.4% and the ZBL formula's by 9.7%. In its changes between pairs, of a mean 0.61 Å, r²SCAN is off by 21% (the mark was a third), with the right sign in 219 of the 222 over 0.1 Å.", "doubts": ["All the methods lack spin–orbit coupling, which is strong in Hf. In rough tests of six pairs with W, Pt, Pb or Bi (smeared r²SCAN without spin, in the double-zeta basis), it raised the repulsion by 8 to 48% at 2 to 5 eV, and moved it by up to 5% near 35 eV, and by at most 0.6% over 200 eV. So the last few eV are probably too low, and the free atom's spin needn't be the real one's."], "free_atoms_in_r²SCAN": {"Cd": {"spin": 0, "highest_filled_level_eV": -5.84}, "Hf": {"spin": 2, "highest_filled_level_eV": -3.78}}, "energies_eV": [{"distance_Å": 0.4, "r²SCAN": 7750.4, "LDA": 7731.7, "PBE0": 7745.6, "ωB97M-V": 7750.9, "Hartree–Fock": 7754.4, "ZBL": 8504.6, "Kr–C": 7496.4, "Molière": 9032.2}, {"distance_Å": 0.45, "r²SCAN": 5349.4, "LDA": 5335.2, "PBE0": 5345.9, "ωB97M-V": 5350.0, "Hartree–Fock": 5350.4, "MP2": 5355.0, "CCSD(T)": 5354.7, "ZBL": 5999.7, "Kr–C": 5226.8, "Molière": 6545.3}, {"distance_Å": 0.5, "r²SCAN": 3771.0, "LDA": 3759.9, "PBE0": 3768.8, "ωB97M-V": 3772.2, "Hartree–Fock": 3772.2, "ZBL": 4329.9, "Kr–C": 3726.8, "Molière": 4815.2}, {"distance_Å": 0.6, "r²SCAN": 2026.2, "LDA": 2018.5, "PBE0": 2025.2, "ωB97M-V": 2028.1, "Hartree–Fock": 2028.0, "ZBL": 2377.1, "Kr–C": 1997.8, "Molière": 2691.3}, {"distance_Å": 0.7, "r²SCAN": 1157.1, "LDA": 1151.0, "PBE0": 1156.7, "ωB97M-V": 1159.0, "Hartree–Fock": 1160.6, "ZBL": 1375.8, "Kr–C": 1129.4, "Molière": 1550.2}, {"distance_Å": 0.8, "r²SCAN": 675.9, "LDA": 671.3, "PBE0": 676.0, "ωB97M-V": 677.9, "Hartree–Fock": 680.1, "ZBL": 828.4, "Kr–C": 663.1, "Molière": 912.1}, {"distance_Å": 0.9, "r²SCAN": 405.1, "LDA": 401.8, "PBE0": 405.6, "ωB97M-V": 407.0, "Hartree–Fock": 409.1, "MP2": 404.2, "CCSD(T)": 406.7, "ZBL": 514.7, "Kr–C": 400.0, "Molière": 545.3}, {"distance_Å": 1.0, "r²SCAN": 251.0, "LDA": 248.4, "PBE0": 251.6, "ωB97M-V": 252.7, "Hartree–Fock": 254.6, "MP2": 250.0, "CCSD(T)": 252.1, "ZBL": 328.5, "Kr–C": 246.1, "Molière": 330.1}, {"distance_Å": 1.1, "r²SCAN": 160.2, "LDA": 158.0, "PBE0": 160.7, "ωB97M-V": 161.7, "Hartree–Fock": 163.5, "MP2": 159.4, "CCSD(T)": 161.2, "ZBL": 214.5, "Kr–C": 153.7, "Molière": 201.8}, {"distance_Å": 1.2, "r²SCAN": 104.5, "LDA": 102.4, "PBE0": 104.9, "ωB97M-V": 105.7, "Hartree–Fock": 107.5, "MP2": 103.8, "CCSD(T)": 105.3, "ZBL": 143.1, "Kr–C": 97.07, "Molière": 124.4}, {"distance_Å": 1.3, "r²SCAN": 68.93, "LDA": 67.15, "PBE0": 69.46, "ωB97M-V": 70.11, "Hartree–Fock": 71.95, "MP2": 68.3, "CCSD(T)": 69.75, "ZBL": 97.28, "Kr–C": 61.86, "Molière": 77.26}, {"distance_Å": 1.4, "r²SCAN": 45.92, "LDA": 44.35, "PBE0": 46.45, "ωB97M-V": 47.01, "Hartree–Fock": 48.88, "MP2": 45.39, "CCSD(T)": 46.75, "ZBL": 67.28, "Kr–C": 39.7, "Molière": 48.25}, {"distance_Å": 1.5, "r²SCAN": 30.87, "LDA": 29.5, "PBE0": 31.41, "ωB97M-V": 31.93, "Hartree–Fock": 33.72, "MP2": 30.52, "CCSD(T)": 31.74, "ZBL": 47.27, "Kr–C": 25.62, "Molière": 30.29}, {"distance_Å": 1.6, "r²SCAN": 20.92, "LDA": 19.75, "PBE0": 21.46, "ωB97M-V": 21.96, "Hartree–Fock": 23.63, "MP2": 20.77, "CCSD(T)": 21.84, "ZBL": 33.67, "Kr–C": 16.62, "Molière": 19.1}, {"distance_Å": 1.8, "r²SCAN": 9.72, "LDA": 8.877, "PBE0": 10.24, "ωB97M-V": 10.74, "Hartree–Fock": 12.07, "MP2": 9.909, "CCSD(T)": 10.71, "ZBL": 17.71, "Kr–C": 7.079, "Molière": 7.682}, {"distance_Å": 2.0, "r²SCAN": 4.438, "LDA": 3.553, "PBE0": 4.895, "ωB97M-V": 5.059, "Hartree–Fock": 6.387, "MP2": 4.559, "CCSD(T)": 4.765, "ZBL": 9.682, "Kr–C": 3.054, "Molière": 3.128}, {"distance_Å": 2.2, "r²SCAN": 1.862, "LDA": 1.011, "PBE0": 2.088, "ωB97M-V": 2.223, "Hartree–Fock": 3.454, "MP2": 2.19, "CCSD(T)": 2.184, "ZBL": 5.449, "Kr–C": 1.331, "Molière": 1.286}, {"distance_Å": 2.4, "r²SCAN": 0.518, "LDA": -0.156, "PBE0": 0.699, "ωB97M-V": 0.827, "Hartree–Fock": 1.923, "MP2": 0.66, "CCSD(T)": 0.748, "ZBL": 3.133, "Kr–C": 0.585, "Molière": 0.533}, {"distance_Å": 2.6, "r²SCAN": -0.09, "LDA": -0.626, "PBE0": 0.056, "ωB97M-V": 0.175, "Hartree–Fock": 1.112, "MP2": 0.129, "CCSD(T)": 0.118, "ZBL": 1.831, "Kr–C": 0.259, "Molière": 0.223}, {"distance_Å": 2.8, "r²SCAN": -0.323, "LDA": -0.749, "PBE0": -0.204, "ωB97M-V": -0.098, "Hartree–Fock": 0.653, "MP2": -0.072, "CCSD(T)": -0.124, "ZBL": 1.083, "Kr–C": 0.115, "Molière": 0.094}], "closest_approach": {"about": "The turning point of a head-on collision with that energy in the centre-of-mass frame, by interpolating each method's energies.", "values": [{"energy_eV": 1, "distance_Å": {"r²SCAN": 2.31, "LDA": 2.201, "PBE0": 2.342, "ωB97M-V": 2.366, "Hartree–Fock": 2.64, "MP2": 2.336, "CCSD(T)": 2.352, "ZBL": 2.831, "Kr–C": 2.269, "Molière": 2.257}, "formulas'_errors_in_%_of_r²SCAN's_distance": {"ZBL": 22.5, "Kr–C": -1.8, "Molière": -2.3}, "of_the_methods_but_Hartree–Fock": {"spread_in_%_of_r²SCAN's_distance": 7.1, "against_ZBL": "all stop the atoms closer together"}}, {"energy_eV": 3, "distance_Å": {"r²SCAN": 2.095, "LDA": 2.033, "PBE0": 2.119, "ωB97M-V": 2.13, "Hartree–Fock": 2.247, "MP2": 2.12, "CCSD(T)": 2.122, "ZBL": 2.416, "Kr–C": 2.004, "Molière": 2.009}, "formulas'_errors_in_%_of_r²SCAN's_distance": {"ZBL": 15.3, "Kr–C": -4.3, "Molière": -4.1}, "of_the_methods_but_Hartree–Fock": {"spread_in_%_of_r²SCAN's_distance": 4.7, "against_ZBL": "all stop the atoms closer together"}}, {"energy_eV": 10, "distance_Å": {"r²SCAN": 1.793, "LDA": 1.771, "PBE0": 1.806, "ωB97M-V": 1.82, "Hartree–Fock": 1.858, "MP2": 1.798, "CCSD(T)": 1.818, "ZBL": 1.989, "Kr–C": 1.719, "Molière": 1.742}, "formulas'_errors_in_%_of_r²SCAN's_distance": {"ZBL": 11.0, "Kr–C": -4.1, "Molière": -2.8}, "of_the_methods_but_Hartree–Fock": {"spread_in_%_of_r²SCAN's_distance": 2.7, "against_ZBL": "all stop the atoms closer together"}}, {"energy_eV": 30, "distance_Å": {"r²SCAN": 1.507, "LDA": 1.496, "PBE0": 1.512, "ωB97M-V": 1.516, "Hartree–Fock": 1.532, "MP2": 1.504, "CCSD(T)": 1.515, "ZBL": 1.635, "Kr–C": 1.464, "Molière": 1.502}, "formulas'_errors_in_%_of_r²SCAN's_distance": {"ZBL": 8.5, "Kr–C": -2.9, "Molière": -0.3}, "of_the_methods_but_Hartree–Fock": {"spread_in_%_of_r²SCAN's_distance": 1.4, "against_ZBL": "all stop the atoms closer together"}}, {"energy_eV": 100, "distance_Å": {"r²SCAN": 1.21, "LDA": 1.206, "PBE0": 1.212, "ωB97M-V": 1.213, "Hartree–Fock": 1.218, "MP2": 1.209, "CCSD(T)": 1.212, "ZBL": 1.293, "Kr–C": 1.193, "Molière": 1.246}, "formulas'_errors_in_%_of_r²SCAN's_distance": {"ZBL": 6.8, "Kr–C": -1.4, "Molière": 2.9}, "of_the_methods_but_Hartree–Fock": {"spread_in_%_of_r²SCAN's_distance": 0.6, "against_ZBL": "all stop the atoms closer together"}}, {"energy_eV": 300, "distance_Å": {"r²SCAN": 0.962, "LDA": 0.96, "PBE0": 0.962, "ωB97M-V": 0.963, "Hartree–Fock": 0.965, "MP2": 0.962, "CCSD(T)": 0.963, "ZBL": 1.021, "Kr–C": 0.959, "Molière": 1.019}, "formulas'_errors_in_%_of_r²SCAN's_distance": {"ZBL": 6.1, "Kr–C": -0.3, "Molière": 6.0}, "of_the_methods_but_Hartree–Fock": {"spread_in_%_of_r²SCAN's_distance": 0.3, "against_ZBL": "all stop the atoms closer together"}}, {"energy_eV": 1000, "distance_Å": {"r²SCAN": 0.727, "LDA": 0.726, "PBE0": 0.727, "ωB97M-V": 0.727, "Hartree–Fock": 0.727, "ZBL": 0.762, "Kr–C": 0.722, "Molière": 0.782}, "formulas'_errors_in_%_of_r²SCAN's_distance": {"ZBL": 4.9, "Kr–C": -0.6, "Molière": 7.7}, "of_the_methods_but_Hartree–Fock": {"spread_in_%_of_r²SCAN's_distance": 0.2, "against_ZBL": "all stop the atoms closer together"}}, {"energy_eV": 3000, "distance_Å": {"r²SCAN": 0.535, "LDA": 0.535, "PBE0": 0.535, "ωB97M-V": 0.535, "Hartree–Fock": 0.535, "ZBL": 0.56, "Kr–C": 0.534, "Molière": 0.581}, "formulas'_errors_in_%_of_r²SCAN's_distance": {"ZBL": 4.6, "Kr–C": -0.3, "Molière": 8.5}, "of_the_methods_but_Hartree–Fock": {"spread_in_%_of_r²SCAN's_distance": 0.1, "against_ZBL": "all stop the atoms closer together"}}]}, "momentum_transfer_cross_section": {"about": "The classical scattering integral of 1 − cos θ over the impact area, at that energy in the centre-of-mass frame, by our own quadrature. A calculated curve counts only where it's positive, so the pair's attraction is left out. The nuclear stopping is the energy that the moving atom loses to one at rest, integrated over the impact area, and so is that area times half its loss in a head-on collision. It's for the elements' mean masses, and leaves out electronic stopping.", "values": [{"energy_eV": 100, "area_Å²": {"r²SCAN": 5.26, "LDA": 5.22, "PBE0": 5.28, "ωB97M-V": 5.3, "MP2": 5.24, "CCSD(T)": 5.29, "ZBL": 6.03, "Kr–C": 5.05, "Molière": 5.44}, "formulas'_errors_in_%_of_r²SCAN's_area": {"ZBL": 14.5, "Kr–C": -4.0, "Molière": 3.3}, "nuclear_stopping": {"Cd on Hf": {"energy_in_the_laboratory_eV": 163, "eV_Å²": {"r²SCAN": 407.0, "ZBL": 466.0}}, "Hf on Cd": {"energy_in_the_laboratory_eV": 259, "eV_Å²": {"r²SCAN": 646.0, "ZBL": 740.0}}}}, {"energy_eV": 300, "area_Å²": {"r²SCAN": 3.39, "LDA": 3.37, "PBE0": 3.39, "ωB97M-V": 3.4, "MP2": 3.38, "CCSD(T)": 3.39, "ZBL": 3.82, "Kr–C": 3.35, "Molière": 3.73}, "formulas'_errors_in_%_of_r²SCAN's_area": {"ZBL": 12.8, "Kr–C": -1.3, "Molière": 10.0}, "nuclear_stopping": {"Cd on Hf": {"energy_in_the_laboratory_eV": 489, "eV_Å²": {"r²SCAN": 786.0, "ZBL": 887.0}}, "Hf on Cd": {"energy_in_the_laboratory_eV": 776, "eV_Å²": {"r²SCAN": 1250.0, "ZBL": 1410.0}}}}, {"energy_eV": 1000, "area_Å²": {"r²SCAN": 1.98, "LDA": 1.97, "PBE0": 1.98, "ωB97M-V": 1.98, "ZBL": 2.19, "Kr–C": 1.96, "Molière": 2.28}, "formulas'_errors_in_%_of_r²SCAN's_area": {"ZBL": 10.9, "Kr–C": -0.7, "Molière": 15.2}, "nuclear_stopping": {"Cd on Hf": {"energy_in_the_laboratory_eV": 1630, "eV_Å²": {"r²SCAN": 1530.0, "ZBL": 1690.0}}, "Hf on Cd": {"energy_in_the_laboratory_eV": 2588, "eV_Å²": {"r²SCAN": 2430.0, "ZBL": 2690.0}}}}, {"energy_eV": 3000, "area_Å²": {"r²SCAN": 1.12, "LDA": 1.12, "PBE0": 1.12, "ωB97M-V": 1.12, "ZBL": 1.23, "Kr–C": 1.11, "Molière": 1.32}, "formulas'_errors_in_%_of_r²SCAN's_area": {"ZBL": 9.6, "Kr–C": -0.8, "Molière": 17.7}, "nuclear_stopping": {"Cd on Hf": {"energy_in_the_laboratory_eV": 4889, "eV_Å²": {"r²SCAN": 2600.0, "ZBL": 2840.0}}, "Hf on Cd": {"energy_in_the_laboratory_eV": 7763, "eV_Å²": {"r²SCAN": 4120.0, "ZBL": 4520.0}}}}]}, "electronic_states": {"about": "In r²SCAN. The screening is the energy as a share of the bare nuclei's repulsion. The spin is the excess of electrons with one spin over those with the other, or 2S. Where S² is well over S(S + 1), the determinant mixes several spin states, and its spin needn't be the true ground state's. Other methods' spins are given where their lowest configuration's differs. A dipole is positive if the second atom's end is. The next configuration's energy is over the lowest's, and is given only where one that was run lies within 1 eV. It has to differ in its numbers of σ, π, δ or φ electrons, or of doubly filled orbitals.", "values": [{"distance_Å": 0.4, "screening": 0.0623, "electrons": "42 σ, 50 π, 24 δ, 4 φ", "spin": 4, "S²": 6.01, "highest_filled_level_eV": -4.54, "dipole_D": -0.45, "starts_tried": 22}, {"distance_Å": 0.45, "screening": 0.0484, "electrons": "43 σ, 50 π, 23 δ, 4 φ", "spin": 4, "S²": 6.01, "highest_filled_level_eV": -4.31, "dipole_D": 0.58, "next_configuration_eV": 0.57, "starts_tried": 31}, {"distance_Å": 0.5, "screening": 0.0379, "electrons": "43 σ, 50 π, 23 δ, 4 φ", "spin": 4, "S²": 6.01, "highest_filled_level_eV": -3.42, "dipole_D": 1.79, "next_configuration_eV": 0.4, "starts_tried": 23}, {"distance_Å": 0.6, "screening": 0.0244, "electrons": "44 σ, 50 π, 22 δ, 4 φ", "spin": 6, "S²": 12.0, "highest_filled_level_eV": -3.96, "dipole_D": -0.42, "next_configuration_eV": 0.37, "starts_tried": 23}, {"distance_Å": 0.7, "screening": 0.0163, "electrons": "44 σ, 50 π, 22 δ, 4 φ", "spin": 4, "S²": 6.02, "highest_filled_level_eV": -4.29, "dipole_D": 4.61, "spin_in_other_methods": {"Hartree–Fock": 6}, "next_configuration_eV": 0.26, "starts_tried": 20}, {"distance_Å": 0.8, "screening": 0.0109, "electrons": "44 σ, 50 π, 22 δ, 4 φ", "spin": 4, "S²": 6.02, "highest_filled_level_eV": -4.34, "dipole_D": 4.24, "next_configuration_eV": 0.93, "starts_tried": 23}, {"distance_Å": 0.9, "screening": 0.00733, "electrons": "44 σ, 50 π, 22 δ, 4 φ", "spin": 4, "S²": 6.02, "highest_filled_level_eV": -4.15, "dipole_D": 4.11, "next_configuration_eV": 0.9, "starts_tried": 23}, {"distance_Å": 1.0, "screening": 0.00504, "electrons": "44 σ, 50 π, 22 δ, 4 φ", "spin": 4, "S²": 6.02, "highest_filled_level_eV": -4.05, "dipole_D": 4.2, "next_configuration_eV": 0.63, "starts_tried": 24}, {"distance_Å": 1.1, "screening": 0.00354, "electrons": "44 σ, 50 π, 22 δ, 4 φ", "spin": 4, "S²": 6.03, "highest_filled_level_eV": -3.96, "dipole_D": 4.36, "next_configuration_eV": 0.32, "starts_tried": 26}, {"distance_Å": 1.2, "screening": 0.00252, "electrons": "44 σ, 50 π, 22 δ, 4 φ", "spin": 4, "S²": 6.03, "highest_filled_level_eV": -3.85, "dipole_D": 4.53, "next_configuration_eV": 0.01, "starts_tried": 23}, {"distance_Å": 1.3, "screening": 0.0018, "electrons": "45 σ, 50 π, 21 δ, 4 φ", "spin": 4, "S²": 6.01, "highest_filled_level_eV": -4.67, "dipole_D": 3.21, "next_configuration_eV": 0.29, "starts_tried": 25}, {"distance_Å": 1.4, "screening": 0.00129, "electrons": "45 σ, 50 π, 21 δ, 4 φ", "spin": 4, "S²": 6.01, "highest_filled_level_eV": -4.63, "dipole_D": 3.37, "next_configuration_eV": 0.53, "starts_tried": 20}, {"distance_Å": 1.5, "screening": 0.00093, "electrons": "45 σ, 50 π, 21 δ, 4 φ", "spin": 4, "S²": 6.01, "highest_filled_level_eV": -4.46, "dipole_D": 3.33, "next_configuration_eV": 0.67, "starts_tried": 20}, {"distance_Å": 1.6, "screening": 0.000672, "electrons": "45 σ, 50 π, 21 δ, 4 φ", "spin": 4, "S²": 6.01, "highest_filled_level_eV": -4.32, "dipole_D": 3.16, "next_configuration_eV": 0.79, "starts_tried": 19}, {"distance_Å": 1.8, "screening": 0.000352, "electrons": "45 σ, 50 π, 21 δ, 4 φ", "spin": 4, "S²": 6.01, "highest_filled_level_eV": -3.98, "dipole_D": 2.65, "next_configuration_eV": 0.53, "starts_tried": 19}, {"distance_Å": 2.0, "screening": 0.000178, "electrons": "45 σ, 50 π, 21 δ, 4 φ", "spin": 4, "S²": 6.01, "highest_filled_level_eV": -3.67, "dipole_D": 2.15, "spin_in_other_methods": {"LDA": 2, "ωB97M-V": 2, "MP2": 2, "CCSD(T)": 2}, "next_configuration_eV": 0.19, "starts_tried": 23}, {"distance_Å": 2.2, "screening": 8.23e-05, "electrons": "46 σ, 50 π, 20 δ, 4 φ", "spin": 2, "S²": 2.22, "highest_filled_level_eV": -4.26, "dipole_D": 0.68, "spin_in_other_methods": {"Hartree–Fock": 4}, "next_configuration_eV": 0.02, "starts_tried": 24}, {"distance_Å": 2.4, "screening": 2.5e-05, "electrons": "46 σ, 50 π, 20 δ, 4 φ", "spin": 2, "S²": 2.21, "highest_filled_level_eV": -4.3, "dipole_D": 0.45, "spin_in_other_methods": {"Hartree–Fock": 4}, "next_configuration_eV": 0.17, "starts_tried": 23}, {"distance_Å": 2.6, "screening": -4.71e-06, "electrons": "46 σ, 50 π, 20 δ, 4 φ", "spin": 2, "S²": 2.19, "highest_filled_level_eV": -4.2, "dipole_D": 0.31, "next_configuration_eV": 0.27, "starts_tried": 24}, {"distance_Å": 2.8, "screening": -1.82e-05, "electrons": "46 σ, 50 π, 20 δ, 4 φ", "spin": 2, "S²": 2.17, "highest_filled_level_eV": -4.08, "dipole_D": 0.23, "next_configuration_eV": 0.17, "starts_tried": 22}]}, "convergence_with_the_basis": [{"distance_Å": 0.5, "r²SCAN_eV": {"double_zeta": 3807.4, "triple_zeta": 3771.0, "quadruple_zeta": 3760.6}, "triple_over_quadruple_in_%": 0.3}, {"distance_Å": 1.0, "r²SCAN_eV": {"double_zeta": 256.8, "triple_zeta": 251.0, "quadruple_zeta": 249.3}, "triple_over_quadruple_in_%": 0.7}, {"distance_Å": 1.5, "r²SCAN_eV": {"double_zeta": 31.37, "triple_zeta": 30.87, "quadruple_zeta": 30.63}, "triple_over_quadruple_in_%": 0.8}, {"distance_Å": 2.0, "r²SCAN_eV": {"double_zeta": 4.522, "triple_zeta": 4.438, "quadruple_zeta": 4.411}, "triple_over_quadruple_in_%": 0.6}], "against_VASP": {"about": "How close VASP's PAW files can come. These are other runs than those above: r²SCAN without spin and with Fermi smearing of 0.3 eV, for the pair and its atoms, so that both codes treat spin and occupations alike. The values are free energies. VASP had its PBE-made files, a cubic box of 11 Å and the stated cutoff. Its error is against PySCF with all electrons, and includes those of its frozen cores, its overlapping spheres, its cutoff and its box, and that of PySCF's basis. The box's reached 3.5% in tests with Cs, at 3 eV. VASP's error is given as a percentage only where the all-electron repulsion is over 3 eV. A null is a run that didn't converge or finish, as VASP's may not where its spheres overlap far.", "values": [{"distance_Å": 1.1, "all_electrons_eV": 160.4, "VASP_eV": {"Cd and Hf at 400 eV": 56.56, "Cd and Hf_pv at 400 eV": 135.7, "Cd_sv_GW and Hf_sv_GW at 900 eV": 173.5}, "error_in_%": {"Cd and Hf at 400 eV": -64.7, "Cd and Hf_pv at 400 eV": -15.4, "Cd_sv_GW and Hf_sv_GW at 900 eV": 8.1}}, {"distance_Å": 1.2, "all_electrons_eV": 104.6, "VASP_eV": {"Cd and Hf at 400 eV": 39.65, "Cd and Hf_pv at 400 eV": 92.52, "Cd_sv_GW and Hf_sv_GW at 900 eV": 112.7}, "error_in_%": {"Cd and Hf at 400 eV": -62.1, "Cd and Hf_pv at 400 eV": -11.5, "Cd_sv_GW and Hf_sv_GW at 900 eV": 7.7}}, {"distance_Å": 1.3, "all_electrons_eV": 69.04, "VASP_eV": {"Cd and Hf at 400 eV": 29.13, "Cd and Hf_pv at 400 eV": 64.29, "Cd_sv_GW and Hf_sv_GW at 900 eV": 73.51}, "error_in_%": {"Cd and Hf at 400 eV": -57.8, "Cd and Hf_pv at 400 eV": -6.9, "Cd_sv_GW and Hf_sv_GW at 900 eV": 6.5}}, {"distance_Å": 1.4, "all_electrons_eV": 46.05, "VASP_eV": {"Cd and Hf at 400 eV": 21.89, "Cd and Hf_pv at 400 eV": 44.65, "Cd_sv_GW and Hf_sv_GW at 900 eV": 48.4}, "error_in_%": {"Cd and Hf at 400 eV": -52.5, "Cd and Hf_pv at 400 eV": -3.0, "Cd_sv_GW and Hf_sv_GW at 900 eV": 5.1}}, {"distance_Å": 1.5, "all_electrons_eV": 30.99, "VASP_eV": {"Cd and Hf at 400 eV": 16.52, "Cd and Hf_pv at 400 eV": 30.69, "Cd_sv_GW and Hf_sv_GW at 900 eV": 32.21}, "error_in_%": {"Cd and Hf at 400 eV": -46.7, "Cd and Hf_pv at 400 eV": -1.0, "Cd_sv_GW and Hf_sv_GW at 900 eV": 4.0}}, {"distance_Å": 1.6, "all_electrons_eV": 20.99, "VASP_eV": {"Cd and Hf at 400 eV": 12.58, "Cd and Hf_pv at 400 eV": 20.97, "Cd_sv_GW and Hf_sv_GW at 900 eV": 21.6}, "error_in_%": {"Cd and Hf at 400 eV": -40.1, "Cd and Hf_pv at 400 eV": -0.1, "Cd_sv_GW and Hf_sv_GW at 900 eV": 2.9}}, {"distance_Å": 1.8, "all_electrons_eV": 9.68, "VASP_eV": {"Cd and Hf at 400 eV": 7.152, "Cd and Hf_pv at 400 eV": 9.7, "Cd_sv_GW and Hf_sv_GW at 900 eV": 9.752}, "error_in_%": {"Cd and Hf at 400 eV": -26.1, "Cd and Hf_pv at 400 eV": 0.2, "Cd_sv_GW and Hf_sv_GW at 900 eV": 0.7}}, {"distance_Å": 2.0, "all_electrons_eV": 4.304, "VASP_eV": {"Cd and Hf at 400 eV": 3.656, "Cd and Hf_pv at 400 eV": 4.319, "Cd_sv_GW and Hf_sv_GW at 900 eV": 4.254}, "error_in_%": {"Cd and Hf at 400 eV": -15.1, "Cd and Hf_pv at 400 eV": 0.3, "Cd_sv_GW and Hf_sv_GW at 900 eV": -1.2}}, {"distance_Å": 2.2, "all_electrons_eV": 1.673, "VASP_eV": {"Cd and Hf at 400 eV": 1.523, "Cd and Hf_pv at 400 eV": 1.678, "Cd_sv_GW and Hf_sv_GW at 900 eV": 1.635}}, {"distance_Å": 2.4, "all_electrons_eV": 0.394, "VASP_eV": {"Cd and Hf at 400 eV": 0.367, "Cd and Hf_pv at 400 eV": 0.4, "Cd_sv_GW and Hf_sv_GW at 900 eV": 0.384}}]}, "run_times": ["a free atom's levels in PySCF, in r²SCAN and then Hartree–Fock, to choose its frozen core, 2 runs (1 atoms): 3 to 20 s each on 16 vCPUs (AMD EPYC).", "all-electron runs of a free atom in PySCF: a search of its configurations in r²SCAN, and then LDA, PBE0, ωB97M-V, Hartree–Fock, MP2 and CCSD(T), 2 runs (1 atoms): 19 to 657 s each on 16 vCPUs (AMD EPYC, Intel Xeon).", "all-electron runs of the pair at each distance in PySCF: a search of its configurations in r²SCAN, and then LDA, PBE0, ωB97M-V, Hartree–Fock, MP2 and CCSD(T) (2 atoms): 13,387 s on 32 vCPUs (AMD EPYC).", "a search of the pair's configurations, in all-electron Hartree–Fock in PySCF (2 atoms): 5,801 s on 32 vCPUs (AMD EPYC).", "all-electron runs of a free atom in PySCF, from each high-spin filling of its s and d orbitals: r²SCAN, LDA, PBE0, ωB97M-V, Hartree–Fock, MP2 and CCSD(T) (1 atoms): 282 s on 16 vCPUs (AMD EPYC).", "all-electron r²SCAN single points without spin in PySCF, of the pair and its atoms (2 atoms): 273 s on 16 vCPUs (AMD EPYC)."]}